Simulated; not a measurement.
{"formula": "CdGa4P4S", "space_group": "R3m", "property": "point defect", "of": {"defect": "Co on Ga's site", "site": ["Ga", "3a", 0, 0, 0.1969]}, "method": {"name": "HSE06 supercell at one k-point, with the atoms held where r²SCAN left them after a search in PBEsol, and corrected for its size", "program": "VASP 6.6.1, with our DFT code for the band gap and the permittivities, and pydefect 0.10.1 for the correction", "known_error": "Twelve levels of V to Ni in five semiconductors, none an oxide or halide, lay 0.2 eV too near the valence band on average and up to 0.75."}, "notes": ["An electron that might trap itself beside it wasn't sought. Only the nearest neighbours are listed, so longer bonds may be left out.", "The remaining notes are on the crystal's structure and ground state.", "The gap in r²SCAN is typically 20 to 30% too narrow, by our tests."], "caution": "Some of these results are doubtful; see the notes after them.", "values": {"host_band_gap_eV": 2.36, "stable_charges": [0, -1, -2], "transition_levels": [{"charges": "0/-1", "above_valence_band_eV": null, "below_conduction_band_eV": null}, {"charges": "-1/-2", "above_valence_band_eV": 2.16, "below_conduction_band_eV": 0.2}]}, "structure": {"cell": {"a": 3.885, "c": 48.454}, "sites": [["Cd", "3a", 0, 0, 0], ["Ga", "3a", 0, 0, 0.1969], ["Ga", "3a", 0, 0, 0.4007], ["Ga", "3a", 0, 0, 0.5947], ["Ga", "3a", 0, 0, 0.7988], ["P", "3a", 0, 0, 0.0516], ["P", "3a", 0, 0, 0.2459], ["P", "3a", 0, 0, 0.4497], ["P", "3a", 0, 0, 0.8478], ["S", "3a", 0, 0, 0.6421]], "relaxed_in": "r²SCAN", "starting_structure": "a calculated one, made by putting other elements into a structure from the Materials Project or the Crystallography Open Database and relaxing it with the learned potential PET-OMat"}, "ground_state": {"method": "r²SCAN", "program": "our DFT code", "energy_above_hull_meV_per_atom": 21, "magnetic_order": "none"}, "notes_on_the_results": {"notes": ["Charges from +2 to −4 were calculated, in a supercell of 70 atoms whose images lie 10.3 Å apart. There, at one mean-value k-point, away from Γ, VASP relaxed 38 defect structures with PBEsol, and then, with r²SCAN, the best at each charge that the defect held. A relaxation stops, often at its first step in the second functional, once it is predicted to gain under 4 meV more in the first or 8 meV in the second, and that gain is counted. One that runs out of steps may have up to 50 meV left. The size correction (after Kumagai and Oba) uses a static permittivity of 11.1 to 11.2 by axis. Of three sites it is on the one that is lowest at a charge of 0, by 0.04 and 0.07 eV in PBEsol. Its other charges were started only there, and on another site its levels may differ. Of the four sites that Ga has, only three were calculated.", "VASP then ran HSE06 on six of the defect's structures and on the perfect cell, with the atoms held. Those are the states that were stable in r²SCAN or might become so, with any other spin that lay lowest in PBEsol but that neither of the two could hold, and the hybrid hasn't tested any other charge. The valence-band top is the perfect cell's highest level, moved by r²SCAN's step from its k-point to the true top, and the gap of 2.4 eV is HSE06's by our DFT code.", "A carrier is widely spread in the hybrid. In so small a cell its exchange with itself and the size correction then make its level too deep, so that isn't settled. In our tests such acceptors came out 0.15 to 0.35 eV deeper than measured.", "As the Fermi level rises through the gap, the defect's charge goes from 0 to −1, then −2. (0/−1) isn't settled, and came out 0.25 eV above the valence-band top and 2.11 eV below the conduction-band bottom. (−1/−2) lies 2.16 eV above the valence-band top and 0.20 eV below the conduction-band bottom. No positive state was found to be stable in the gap (though the crossing (+1/0) lies only 0.43 eV inside the valence band).", "Counting from the valence-band top, the study from r²SCAN's energies, in the same gap, has (+1/−1) at 0.25 eV; (−1/−2) at 1.88 eV.", "At a charge of 0, with two unpaired electrons and 85% of the atoms' spin on one Co, it has 4 P at 2.28 Å, where Ga had 4 P at 2.37 Å. At a charge of −1, with three unpaired electrons and 91% of the atoms' spin on one Co, it has 4 P at 2.30 Å, where Ga had 4 P at 2.37 Å. At a charge of −2, with two unpaired electrons and 94% of the atoms' spin on one Co, it has 4 P at 2.26 Å, where Ga had 4 P at 2.37 Å.", "At a charge of +1, HSE06 leaves a force of 0.9 eV/Å, net of any in the perfect cell, on an atom of a localised state that misses being stable by 0.43 eV, so that state might gain up to some tenths of an eV by relaxing. At a charge of 0 a carrier has a wide orbital, which in so small a cell gains up to 0.09 eV too much by exchange with itself, so it may be bound that much less.", "Where Co has a partly filled d or f shell, its levels are less sure, since its structures and spins come from semilocal functionals, and a hybrid too can misplace such a shell. That near the conduction-band bottom, and at so high a charge, (−1/−2) may not lie in the gap at all, given the error of the correction for the cell's size."]}, "run_times": {"this_property": ["Our DFT code, r²SCAN single point (10 atoms, 49 k-points): 6 s on 4 vCPUs (Intel Xeon Platinum 8375C).", "Our DFT code, HSE06 single point with band energies (10 atoms, 49 k-points, bands at 1 k-point): 39 s on 16 vCPUs (AMD EPYC).", "Our DFT code, r²SCAN single point with band energies (10 atoms, 121 k-points, bands at 4 k-points): 23 s on 4 vCPUs (Intel Xeon Platinum 8259CL).", "Our DFT code, r²SCAN DFPT Γ-point phonons, permittivity and Born charges with their ground state (10 atoms, 100 k-points, 675-point k-mesh for the density and further k-points of its own for the field's response): 76 s on 16 vCPUs (Intel Xeon).", "pydefect, finite-size charge corrections, 42 runs: 2 to 4 s each on 4 vCPUs, summing to 1.8 min.", "Its runs, timed or not, include those on the perfect crystal, and the semilocal search for the defect's structures."]}}